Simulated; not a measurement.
{"formula": "Hf3RuIr2", "space_group": "Cmmm", "property": "Mössbauer parameters", "of": {"nucleus": "193Ir"}, "method": {"name": "r²SCAN", "program": "dft", "known_error": "These runs use the DFT code's usual PAW data, as the ground state did."}, "notes": ["The hyperfine field rests on the calculated magnetic order, leaves out its orbital and dipolar parts, which can be as large, and isn't given as a value. It has hardly been tested at this nucleus, and may be several times off.", "Spin–orbit coupling is left out, which can move the gradients at and beside Hf and Ir. In our tests it moved some heavy elements' by next to nothing, and Bi's in Bi₂Se₃ by over half.", "The gradients are those of the magnetic state, whose order, uneven filling of the orbitals or slight distortion can give a site a gradient or an asymmetry that the structure's symmetry forbids.", "The remaining notes are on the crystal's structure and ground state.", "The magnetic orders were compared without spin–orbit coupling, which is strong on Ru, and can change which is lowest."], "caution": "Some of these results are doubtful; see the notes after them.", "values": {"sites": {"Ir1": {"isomer_shift_mm_per_s": 1.29, "quadrupole_splitting_mm_per_s": 0.1, "contact_hyperfine_field_T": null}, "Ir2": {"isomer_shift_mm_per_s": 1.37, "quadrupole_splitting_mm_per_s": -0.26, "Vzz_1e21_V_per_m2": -1.56, "asymmetry": 0.79, "Vzz_axis": "along c (towards a neighbouring Ir)", "contact_hyperfine_field_T": null}, "Ir3": {"isomer_shift_mm_per_s": 1.45, "quadrupole_splitting_mm_per_s": -1.54, "Vzz_1e21_V_per_m2": -10.0, "asymmetry": 0.03, "Vzz_axis": "along c", "contact_hyperfine_field_T": null}}, "mean_isomer_shift_mm_per_s": 1.39}, "structure": {"cell": {"a": 4.673, "b": 14.034, "c": 6.307}, "sites": [["Hf", "4k", 0, 0, 0.2507], ["Hf", "8n", 0, 0.3324, 0.2501], ["Ru", "4i", 0, 0.1672, 0], ["Ir", "2b", 0.5, 0, 0], ["Ir", "2c", 0.5, 0, 0.5], ["Ir", "4j", 0, 0.1661, 0.5]], "relaxed_in": "r²SCAN", "starting_structure": "a calculated one from the Alexandria database"}, "ground_state": {"method": "r²SCAN", "program": "dft", "energy_above_hull_meV_per_atom": 80, "magnetic_order": "ferromagnetic", "kind_of_order_is_decided_in_this_method": false}, "notes_on_the_results": {"notes": ["The parameters are for atoms at rest. Velocities are for the γ ray of 73 keV. The splitting has the sign of eQVzz, for the ground level's tabulated quadrupole moment Q of +751 mb (Stone, IAEA, INDC(NDS)-0833, 2021). A site's number counts its element's sites in the structure's order.", "At Ir1, a coarser mesh of k-points changes the quadrupole splitting by 0.09 mm/s.", "So its gradient, in 10²¹ V/m², isn't given as a value: Vzz = +0.58 along c (towards a neighbouring Ir) and η = 0.95.", "At Ir1 the calculation gives a contact hyperfine field of +90.6 T, counted as positive along the crystal's net spin moment.", "At Ir2 the calculation gives a contact hyperfine field of +30.1 T, counted as positive along the crystal's net spin moment.", "At Ir3 the calculation gives a contact hyperfine field of +12.9 T, counted as positive along the crystal's net spin moment.", "By Löwdin's projections in the DFT code, Ir1's d orbitals hold 7.96 electrons, and dxy + dx²−y² − (dxz + dyz)/2 − dz² is −0.01, with z along the axis of Vzz; Ir2's d orbitals hold 8.02 electrons, and dxy + dx²−y² − (dxz + dyz)/2 − dz² is +0.06, with z along the axis of Vzz; Ir3's d orbitals hold 8.00 electrons, and dxy + dx²−y² − (dxz + dyz)/2 − dz² is +0.09, with z along the axis of Vzz. These counts move charge from anions to cations, so they compare only between sites with like neighbours, and to about 0.03 electron. A positive imbalance makes Vzz more positive, but uneven p orbitals, which aren't counted, often outweigh it.", "The isomer shift is against Ir metal, from the density at the nucleus by a straight line that is fitted to the measured shifts of 7 sites. So few sites make the known error itself unsure, and five of them are complex ions, which we calculated in salts of our own choice.", "The remaining notes are on the crystal's structure and ground state.", "The magnetic order is undecided, since the lowest states are too close to rank with confidence. DFT often gives a metal weak moments that the real one lacks, so this one's may not be real."]}, "run_times": {"this_property": ["r²SCAN single point with electric field gradients, 3 runs (12 atoms, 900 k-points, spin-polarised): 2.1 to 4.0 min each on 16 vCPUs (Intel Xeon), summing to 9.5 min.", "r²SCAN search for the lowest filling of the orbitals with electric field gradients (12 atoms, 900 k-points, spin-polarised): 4.8 min on 16 vCPUs (Intel Xeon).", "r²SCAN single point with electric field gradients on a coarser k-mesh as a check (12 atoms, 432 k-points, spin-polarised): 53 s on 16 vCPUs (Intel Xeon).", "r²SCAN single point (12 atoms, 432 k-points, spin-polarised): 87 s on 16 vCPUs (Intel Xeon).", "Together these used 4.4 vCPU-hours."]}}